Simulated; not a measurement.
{"formula": "MgSn2O3", "space_group": "Pnma", "property": "point defect", "of": {"defect": "O vacancy", "site": ["O", "4c", 0.088, 0.25, 0.0513]}, "method": {"name": "DD-RSH-CAM supercell at one k-point, with the atoms held where r²SCAN left them after a search in PBEsol, and corrected for its size", "program": "VASP 6.6.1, with our DFT code for the band gap and the permittivities, and pydefect 0.10.1 for the correction", "known_error": "Seven anion vacancies' levels were 0.2 eV from measured ones on average."}, "notes": ["Charges from +2 to 0 were calculated, in a supercell of 96 atoms whose images lie 9.6 Å apart. There, at one mean-value k-point, away from Γ, VASP relaxed nine defect structures with PBEsol, and then, with r²SCAN, the best at each charge that the defect held. A relaxation stops, often at its first step in the second functional, once it is predicted to gain under 4 meV more in the first or 8 meV in the second, and that gain is counted. One that runs out of steps may have up to 50 meV left. The size correction (after Kumagai and Oba) uses a static permittivity of 12 to 20 by axis. Of three sites it is on the one that is lowest at a charge of +2, by 0.04 and 0.63 eV in PBEsol. Its other charges were started only there, and on another site its levels may differ.", "VASP then ran DD-RSH-CAM on three of the defect's structures and on the perfect cell, with the atoms held. Those are the states that were stable in r²SCAN or might become so, and the hybrid hasn't tested any other charge. The valence-band top is the perfect cell's highest level, moved by r²SCAN's step from its k-point to the true top, and the gap of 1.9 eV is DD-RSH-CAM's by our DFT code. These values leave out spin–orbit coupling, which hardly changes the ground state's gap. DD-RSH-CAM's share of exact exchange falls from 100% at short range to 16% at long range, which is the inverse of the crystal's electronic permittivity, and is half way between at 0.4 Å.", "In our tests on nine oxides of Zn, Cd or main-group metals, DD-RSH-CAM's gap was always wider than the measured one, by 0.7 eV on average. So this gap may be too wide, and levels may lie nearer one edge or both than is given.", "The remaining notes are on the crystal's structure and ground state.", "The gap in r²SCAN is typically 20 to 30% too narrow, by our tests."], "caution": "Some of these results are doubtful; see the notes after them.", "structure": {"cell": {"a": 6.298, "b": 3.62, "c": 16.485}, "sites": [["Mg", "4c", 0.2205, 0.25, 0.1681], ["Sn", "4c", 0.2677, 0.25, 0.5037], ["Sn", "4c", 0.3571, 0.25, 0.8326], ["O", "4c", 0.0409, 0.25, 0.2675], ["O", "4c", 0.088, 0.25, 0.0513], ["O", "4c", 0.1771, 0.25, 0.6346]], "relaxed_in": "r²SCAN", "starting_structure": "a calculated one from the Open Quantum Materials Database"}, "values": {"host_band_gap_eV": 1.89, "stable_charges": [2, 1, 0], "further_charges_may_be_stable": true, "transition_levels": [{"charges": "+2/+1", "above_valence_band_eV": 0.58, "below_conduction_band_eV": 1.31}, {"charges": "+1/0", "above_valence_band_eV": 0.88, "below_conduction_band_eV": 1.01}]}, "ground_state": {"method": "r²SCAN", "program": "our DFT code", "energy_above_hull_meV_per_atom": 101, "magnetic_order": "none"}, "notes_on_the_results": {"notes": ["As the Fermi level rises through the gap, the defect's charge goes from +2 to +1, then 0. (+2/+1) lies 0.58 eV above the valence-band top and 1.31 eV below the conduction-band bottom. (+1/0) lies 0.88 eV above the valence-band top and 1.01 eV below the conduction-band bottom. No negative state was found to be stable in the gap.", "Counting from the valence-band top, the study from r²SCAN's energies, in HSE06's gap of 1.6 eV, has (+2/+1) at 0.32 eV; (+1/0) at 0.55 eV. That puts (+2/+1) 1.31 eV and (+1/0) 1.07 eV below HSE06's conduction-band bottom.", "At a charge of +2, its nearest Mg (at first 2.10 Å away) moves about 0.35 Å outwards, and its 3 nearest Sn (at first 2.17 to 2.21 Å away) move about 0.2 Å outwards. At a charge of +1, with one unpaired electron and 40% of the atoms' spin on two Sn, its nearest Mg (at first 2.10 Å away) moves about 0.35 Å outwards, and its 3 nearest Sn (at first 2.17 to 2.21 Å away) move by up to 0.2 Å outwards. At a charge of 0, its nearest Mg (at first 2.10 Å away) moves about 0.3 Å outwards, and its 3 nearest Sn (at first 2.17 to 2.21 Å away) move about 0.05 Å inwards.", "No run was made at a negative charge, since the search stops where PBEsol shows no level of the defect's own for more electrons, so such a state isn't ruled out."]}, "run_times": {"this_property": ["Our DFT code, r²SCAN DFPT permittivity and Born charges with their ground state (24 atoms, 48 k-points, 108-point k-mesh for the density and further k-points of its own for the field's response): 3.6 min on 4 vCPUs (AMD EPYC 9R05).", "Our DFT code, RPA@r²SCAN dielectric matrix at one q-point with its ground state (24 atoms, 4 k-points, 1,568 empty bands, 150 eV screening cutoff): 1.7 min on 16 vCPUs (AMD EPYC).", "Our DFT code, DD-RSH-CAM single point (24 atoms, 64 k-points): 70 s on 32 vCPUs (AMD EPYC).", "Our DFT code, DD-RSH-CAM's screened stand-in single point with band energies (24 atoms, 64 k-points, bands at 1 k-point): 4.3 min on 32 vCPUs (Intel Xeon).", "Our DFT code, r²SCAN single point (24 atoms, 30 k-points): 14 s on 4 vCPUs (AMD EPYC).", "Our DFT code, HSE06 single point with band energies (24 atoms, 64 k-points, bands at 1 k-point): 2.7 min on 32 vCPUs (AMD EPYC).", "Our DFT code, r²SCAN single point with band energies (24 atoms, 64 k-points, bands at 4 k-points): 30 s on 4 vCPUs (AMD EPYC).", "Our DFT code, r²SCAN DFPT Γ-point phonons, permittivity and Born charges with their ground state (24 atoms, 48 k-points, 231-point k-mesh for the density and further k-points of its own for the field's response): 4.8 min on 16 vCPUs (AMD EPYC).", "pydefect, finite-size charge corrections, 10 runs: 2 to 4 s each on 4 vCPUs, summing to 28 s.", "Its runs, timed or not, include those on the perfect crystal, and the semilocal search for the defect's structures."]}}